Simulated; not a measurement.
{"formula": "BaAuBi2", "space_group": "Cmcm", "property": "electric field gradients and quadrupole couplings", "method": {"name": "r²SCAN+rVV10", "program": "dft", "known_error": "These runs use's own PAW data, which differ from the ground state's."}, "notes": ["Spin–orbit coupling is left out, which can move the gradients at and beside Au and Bi. In our tests it moved some heavy elements' by next to nothing, and Bi's in Bi₂Se₃ by over half."], "caution": "Some of these results are doubtful; see the notes after them.", "values": {"sites": {"Ba": {"Vzz_1e21_V_per_m2": 1.21, "asymmetry": 0.49, "isotope": "137Ba", "quadrupole_coupling_size_MHz": 6.9, "highest_NQR_line_MHz": 3.59}, "Au": {"Vzz_1e21_V_per_m2": 9.05, "asymmetry": 0.34, "isotope": "197Au", "quadrupole_coupling_size_MHz": 120, "highest_NQR_line_MHz": 61.0}, "Bi1": {"Vzz_1e21_V_per_m2": 67.9, "asymmetry": 0.6, "Vzz_axis": "along c", "isotope": "209Bi", "quadrupole_coupling_size_MHz": 693, "highest_NQR_line_MHz": 112}, "Bi2": {"Vzz_1e21_V_per_m2": -57.7, "asymmetry": 0.58, "Vzz_axis": "along b", "isotope": "209Bi", "quadrupole_coupling_size_MHz": 589, "highest_NQR_line_MHz": 95.4}}}, "structure": {"cell": {"a": 4.898, "b": 19.5, "c": 5.41}, "sites": [["Ba", "4c", 0, 0.1057, 0.25], ["Au", "4c", 0, 0.3205, 0.25], ["Bi", "4c", 0, 0.4641, 0.25], ["Bi", "4c", 0, 0.7456, 0.25]], "relaxed_in": "r²SCAN+rVV10", "starting_structure": "a calculated one from the Alexandria database"}, "ground_state": {"method": "r²SCAN+rVV10", "program": "dft", "energy_above_hull_meV_per_atom": 58, "magnetic_order": "none"}, "notes_on_the_results": {"notes": ["The gradients are for atoms at rest. Vzz is the tensor's principal value of largest size. A coupling is the size of eQVzz/h, for the isotope's tabulated quadrupole moment Q (Stone, IAEA, INDC(NDS)-0833, 2021, and for Bi arXiv:2503.19488). A site's number counts its element's sites in the structure's order.", "By Löwdin's projections in the DFT code, Bi1's p orbital along the axis of Vzz holds 0.91 electrons, and the two across it 1.30 each on average; Bi2's p orbital along the axis of Vzz holds 1.32 electrons, and the two across it 1.07 each on average. These counts move charge from anions to cations, so they compare only between sites with like neighbours, and to about 0.03 electron. In our tests such counts followed large changes of a gradient, but not always those of about 10%.", "The gradient at Au is less sure than the known error says. Those of linear gold(I) were 11 to 38% too small, and those of square-planar gold(III) up to 1.9 mm/s off, most of all where the measured one is near zero.", "At Ba and Au, a coarser mesh of k-points may change the gradient by up to a quarter, or by 0.04 × 10²¹ V/m² where it is small."]}, "run_times": {"this_property": ["r²SCAN+rVV10 single point with electric field gradients (8 atoms, 1,728 k-points): 82 s on 4 vCPUs (Intel Xeon).", "r²SCAN+rVV10 single point with electric field gradients on a coarser k-mesh as a check (8 atoms, 720 k-points): 41 s on 4 vCPUs (Intel Xeon).", "r²SCAN+rVV10 single point (8 atoms, 384 k-points): 17 s on 16 vCPUs (AMD EPYC).", "Together these used 13 vCPU-minutes."]}}